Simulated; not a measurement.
{"formula": "WN2", "space_group": "Fd-3m", "property": "point defect", "of": {"defect": "N on W's site"}, "method": {"name": "HSE06 supercell at one k-point, with the atoms held where r²SCAN left them after a search in PBEsol, and corrected for its size", "program": "VASP 6.6.1, with our DFT code for the band gap and the permittivities, our DFT code for the step to the valence-band top, and pydefect 0.10.1 for the correction", "known_error": "This sort of defect wasn't checked systematically, but donors' levels deeper than 0.1 eV were 0.3 eV from measured ones on average, and anion vacancies' 0.5 eV. Any check of this hybrid's levels against measurement, here or in the notes, used r²SCAN's step from the supercell's highest filled level to the valence-band top. None was repeated with the hybrid's own step, which is used here. That step is calculated in our DFT code, and is taken to be the same in VASP."}, "notes": ["Each charge's spin was chosen at a k-point that splits degenerate levels, and in PBEsol unless another came close there, so a higher one may be the true one. Only the nearest neighbours are listed, so longer bonds may be left out."], "caution": "Some of these results are doubtful; see the notes after them.", "structure": {"origin_choice": 2, "cell": {"a": 8.504}, "sites": [["W", "8a", 0.125, 0.125, 0.125], ["N", "16c", 0, 0, 0]], "relaxed_in": "r²SCAN", "starting_structure": "a calculated one from the Materials Project"}, "values": {"host_band_gap_eV": 1.38, "stable_charges": null, "transition_levels": [{"charges": "+3/+2", "above_valence_band_eV": 1.18, "below_conduction_band_eV": 0.19}, {"charges": "+2/+1", "above_valence_band_eV": null, "below_conduction_band_eV": null}, {"charges": "+1/0", "above_valence_band_eV": null, "below_conduction_band_eV": null}]}, "ground_state": {"method": "r²SCAN", "program": "our DFT code", "energy_above_hull_meV_per_atom": 166, "magnetic_order": "none"}, "notes_on_the_results": {"notes": ["From another starting structure this defect rearranged the whole cell, so a lower form exists, its energies are upper limits, and its levels may be wrong.", "Charges from +3 to −1 were calculated, in a supercell of 48 atoms whose images lie 12.0 Å apart. There, at one mean-value k-point, away from Γ, VASP relaxed 22 defect structures with PBEsol, and then, with r²SCAN, the best at each charge that the defect held. A relaxation stops, often at its first step in the second functional, once it is predicted to gain under 4 meV more in the first or 8 meV in the second, and that gain is counted. One that runs out of steps may have up to 50 meV left. The size correction (after Kumagai and Oba) uses a static permittivity of 24.", "VASP then ran HSE06 on five of the defect's structures and on the perfect cell, with the atoms held. Those are the states that were stable in r²SCAN or might become so, and the hybrid hasn't tested any other charge. The valence-band top is the perfect cell's highest level, moved by HSE06's own step from its k-point to the true top, and the gap of 1.4 eV is HSE06's by our DFT code. These values leave out spin–orbit coupling, which narrows the ground state's gap by 0.05 eV. The step from the perfect cell's highest filled level to the valence-band top is 0.23 eV, by two HSE06 runs in our DFT code on r²SCAN's structures: the perfect supercell at its one k-point, and the crystal's own cell on a k-mesh. Having only one k-point shifts that level, usually downwards through the exact exchange, and counting the step from it cancels that error.", "As the Fermi level rises through the gap, the defect's charge seems to go from +3 to +2, then +1, then 0. (+3/+2) lies 1.18 eV above the valence-band top and 0.19 eV below the conduction-band bottom. (+2/+1) isn't settled: at a charge of +1, a further electron may well be held like the one before it, but this method can't show by how much. (+1/0) isn't settled: at a charge of +1, a further electron may well be held like the one before it, but this method can't show by how much. It isn't known whether the defect can turn negative.", "Counting from the valence-band top, the study from r²SCAN's energies, in the same gap, has (+3/+2) at 1.08 eV; (+2/+1) not settled; (+1/0) not settled. Not all of that study's levels are settled. That study's figures are by VASP.", "At a charge of +2, with one unpaired electron and 73% of the atoms' spin on two N and two W, it has 2 N at 1.18 Å, where W had 4 N at 1.84 Å (of which 2 N are now 3.25 Å away), and lies 1.6 Å off the site, and 2 N atoms have moved 1.0 Å off their sites, and two N have formed a bond of 1.21 Å. At a charge of +3, with two unpaired electrons and 58% of the atoms' spin on two N and two W, it has 2 N at 1.17 Å, where W had 4 N at 1.84 Å (of which 2 N are now 3.18 to 3.21 Å away), and lies 1.6 Å off the site, and 2 N atoms have moved 1.0 to 1.1 Å off their sites, and two N have formed a bond of 1.18 Å.", "At a charge of +1, HSE06 leaves a force of 2.2 eV/Å, net of any in the perfect cell, on an atom of a localised state that misses being stable by 0.05 eV, so that state might gain up to some tenths of an eV by relaxing.", "These further numbers aren't settled. By HSE06's own states, at +3, +2, +1, 0 and −1, (+2/+1) lies 0.03 eV inside the conduction band, and (+1/0) lies 0.13 eV inside the conduction band.", "The remark that a lower form exists rests on a run at a charge of −3, beyond the charges that were calculated here. So a further charge may be stable, but that doesn't show a lower form at any of these.", "The remaining notes are on the crystal's structure and ground state.", "The crystal's relaxation moved far from the starting structure.", "The crystal's relaxation began in space group I-42d with 6 atoms in the primitive cell, and ended within 0.03 Å of the higher symmetry of space group Fd-3m.", "Another structure of this formula, one from the Materials Project in space group P6_3/mmc, lies 59 meV per atom below the crystal.", "At its size, the gap in r²SCAN is typically 20 to 40% too narrow, by our tests, and can be under half the real one."]}, "run_times": {"this_property": ["Our DFT code, r²SCAN single point (6 atoms, 6×6×6 k-mesh): 8 s on 4 vCPUs (AMD EPYC).", "Our DFT code, HSE06 single point with band energies (6 atoms, 5×5×5 k-mesh, bands at 1 k-point): 33 s on 16 vCPUs (AMD EPYC).", "Our DFT code, HSE06 single point (6 atoms, 5×5×5 k-mesh): 28 s on 16 vCPUs (AMD EPYC).", "Our DFT code, r²SCAN single point with band energies (6 atoms, 5×5×5 k-mesh, bands at 4 k-points): 5 s on 4 vCPUs (AMD EPYC).", "Our DFT code, r²SCAN DFPT Γ-point phonons, permittivity and Born charges with their ground state (6 atoms, 5×5×5 k-mesh, 8×8×8 k-mesh for the density and further k-points of its own for the field's response): 36 s on 16 vCPUs (AMD EPYC).", "pydefect, finite-size charge corrections, 27 runs: 2 to 4 s each on 4 vCPUs, summing to 64 s.", "Our DFT code, HSE06 single point of the perfect supercell for the step to the valence-band top (48 atoms, 1 k-point): 36 s on 16 vCPUs (Intel Xeon).", "Our DFT code, HSE06 single point with band edges for the step to the valence-band top (6 atoms, 150 k-points): 37 s on 16 vCPUs (Intel Xeon).", "Its runs, timed or not, include those on the perfect crystal, and the semilocal search for the defect's structures."]}}